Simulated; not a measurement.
{"formula": "C14H12Cl2N2O", "space_group": "P-1", "property": "spin–orbit splittings at the band edges", "method": {"name": "r²SCAN with spin–orbit coupling", "program": "dft", "known_error": "In our tests on 11 semiconductors with no atom heavier than tellurium, r²SCAN's split-off energies were typically 5% under the measured ones (in Carrier and Wei, arXiv:cond-mat/0403409), while its gaps are usually too narrow, and its spin splittings have had only one test against measurement (Sakano et al., arXiv:1205.3005)."}, "notes": ["The bands, and so the gap, were made self-consistent with spin–orbit coupling, with no atom moved.", "The crystal has an inversion, which with time reversal keeps every level twofold, so no band's spins are split.", "Coordinates of k are in the reciprocal axes of the conventional cell.", "The remaining notes are on the crystal's structure and ground state.", "In a crystal of molecules, the gap in r²SCAN+rVV10 was typically 35 to 45% narrower than by G₀W₀ in our tests."], "values": {"r²SCAN_gap_without_the_coupling_eV": 2.46, "r²SCAN_gap_with_the_coupling_eV": 2.46, "valence_top_at": "zone-boundary point k = (0, 0, 0.5)", "conduction_bottom_at": "zone-boundary point k = (0.5, 0, 0)", "valence_spin_splitting_meV": 0, "valence_spin_splitting_coefficient_α_eV_Å": 0, "conduction_spin_splitting_meV": 0, "conduction_spin_splitting_coefficient_α_eV_Å": 0}, "structure": {"cell": {"a": 7.856, "b": 8.613, "c": 11.106, "alpha": 97.51, "beta": 105.1, "gamma": 112.99}, "sites": [["C", "2i", 0.0484, 0.3792, 0.2189], ["C", "2i", 0.044, 0.2658, 0.6336], ["C", "2i", 0.0588, 0.3251, 0.4285], ["C", "2i", 0.1206, 0.8298, 0.6381], ["C", "2i", 0.13, 0.8879, 0.4335], ["C", "2i", 0.1306, 0.7765, 0.8373], ["C", "2i", 0.1412, 0.4264, 0.3496], ["C", "2i", 0.1375, 0.3688, 0.5642], ["C", "2i", 0.1858, 0.151, 0.9425], ["C", "2i", 0.2116, 0.9371, 0.5655], ["C", "2i", 0.2355, 0.8225, 0.9767], ["C", "2i", 0.2633, 0.6903, 0.034], ["C", "2i", 0.3306, 0.9875, 0.0626], ["C", "2i", 0.4463, 0.2936, 0.1566], ["H", "2i", 0.0472, 0.0326, 0.9041], ["H", "2i", 0.1084, 0.4559, 0.1574], ["H", "2i", 0.0999, 0.3041, 0.7382], ["H", "2i", 0.1605, 0.2629, 0.9733], ["H", "2i", 0.2489, 0.1693, 0.8656], ["H", "2i", 0.2721, 0.4873, 0.6138], ["H", "2i", 0.347, 0.0548, 0.6161], ["H", "2i", 0.352, 0.7392, 0.1388], ["H", "2i", 0.3574, 0.3442, 0.194], ["H", "2i", 0.4305, -0.0012, 0.1552], ["H", "2i", 0.4587, 0.6073, 0.8795], ["H", "2i", 0.5377, 0.2641, 0.2332], ["O", "2i", 0.2026, 0.5353, 0.979], ["N", "2i", 0.2118, 0.878, 0.7679], ["N", "2i", 0.3186, 0.1345, 0.0529], ["Cl", "2i", 0.247, 1.0177, 0.3449], ["Cl", "2i", 0.3621, 0.6137, 0.4197]], "relaxed_in": "r²SCAN+rVV10", "starting_structure": "a measured one from the Crystallography Open Database"}, "ground_state": {"method": "r²SCAN+rVV10", "program": "dft", "energy_above_hull_meV_per_atom": 305, "magnetic_order": "none"}, "notes_on_the_results": {"notes": ["Without the coupling, neither edge is a threefold level that lies clear of the other bands, so no split-off energy is given.", "The remaining notes are on the crystal's structure and ground state.", "Its volume ends 6% smaller than in the measured structure from which it began. The calculation leaves out thermal and zero-point expansion."]}, "run_times": {"this_property": ["r²SCAN single point, 2 runs (62 atoms): 7 s (18 k-points) and 15 s (75 k-points) on 16 vCPUs (AMD EPYC).", "r²SCAN single point with band energies, 3 runs (62 atoms, 18 k-points): from 7 s (bands at 15 k-points) to 25 s (bands at 95 k-points) on 16 vCPUs, summing to 52 s.", "r²SCAN+SOC single point with band energies (62 atoms, 18 k-points, with a search for the band edges over many further k-points): 29 s on 16 vCPUs (AMD EPYC).", "Together these used 27 vCPU-minutes."]}}